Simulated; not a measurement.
{"material": "amorphous Al₀.₈Sm₀.₂O₁.₅ on 4H-SiC", "family": "amorphous insulators on GaN and silicon carbide", "design": {"channel": "4H-SiC", "host": "Al", "guest": "Sm", "share": 0.2, "nitrogen": 0}, "what": "one periodic stack of amorphous Al₀.₈Sm₀.₂O₁.₅ and 4H-SiC(0001), with two interfaces", "formula": "Al35Sm9C120H24O78Si120", "method": "Quenched from the melt with the learned potential PET-MAD, and partly relaxed in r²SCAN (our DFT code) with the channel's inner planes held. The barriers use this stack's line-up, HSE06 edges for the channel, and dielectric-dependent PBE0 edges for the vibrating glass. The channel is two mirrored halves, whose backs are capped with hydrogen and face each other across a gap.", "check_against_measurements": {"summary": "Barriers for holes were compared with 18 photoemission values from three groups, mostly of simple oxides on GaN. A change of insulator within one group's values was 0.63 eV off, against 1.03 eV for predicting no change, but among the metal oxides alone it was hardly better than predicting no change. Barriers for electrons failed the same check (1.6 eV off, no better than no change), and oxynitrides, the interface's own dipole and the other properties are unchecked.", "properties": {"barrier for holes": {"bar": "missed, with an error in a change of 0.63 eV, where 0.5 was allowed and predicting no change gives 1.03", "least_change_taken_as_resolved": "0.65 eV"}}, "failed": {"barrier for electrons": "an error in a change of 1.63 eV, against a bar of 0.50 and 1.60 for predicting no change"}}, "known_limit": "Against 12 measured cases on GaN and SiC, ten of this method's conduction edges were within about 0.8 eV, as often high as low. MgO's was about 3 eV too low, and that of an oxide of Al and Ti 1.5 eV too high. So a change in the barrier for electrons between insulators was no better than predicting none. Where our DFT code holds a lanthanide's 4f shell in the core, it uses pslibrary's PAW files with an added f projector. That projector was set by agreement with VASP, so a repeat in VASP isn't wholly independent.", "caveats": ["The learned potential treated Sm as Y. DFT has Sm with its 4f shell in the core, so the edges leave out any 4f levels.", "By our own rule, a cell is partly crystallised if its cations' strongest Bragg peak is over half a perfect crystal's. Glassy ones have 0.15 to 0.4 of it, and some lie between.", "The hybrid's gaps of these glasses can miss those of real films by about 2 eV either way. Silica's is 9.9 eV against a measured 8.9 (Afanas'ev and Stesmans, 2000), and MgO's barriers on GaN are 2.3 eV for holes and 0.1 for electrons, against a measured 1.2 and 2.8 (Supardan and colleagues, 2019)."], "against_photoemission": "This very pair wasn't compared. In the check's Al₂O₃ on 4H-SiC, the insulator's conduction edge over the channel's valence edge is 0.82 eV below one group's measured value, and the barrier for holes is 0.71 eV above one group's measured value. This design may miss by another amount.", "quench_ps": 13.8, "partly_crystallised": false, "strongest_bragg_peak_of_the_cations": 0.201, "barriers_ev": {"electrons": 0.165, "holes": 3.465}, "r2scan_gap_at_one_k_point_ev": 2.666, "largest_force_left_ev_angstrom": 0.103, "structure_from_learned_potential": {"lattice_angstrom": [[9.228, 5.328, 0.0], [-9.228, 5.328, 0.0], [0.0, 0.0, 44.901]], "sites_fractional": [["Si", 0.0026, 0.499, 0.6105], ["Si", 0.1666, 0.8324, 0.6087], ["Si", 0.998, 0.9985, 0.6109], ["Si", 0.1603, 0.3302, 0.6129], ["Si", 0.3374, 0.6717, 0.6111], ["Si", 0.3362, 0.1681, 0.6115], ["Si", 0.498, 0.4995, 0.6084], ["Si", 0.6695, 0.8288, 0.6092], ["Si", 0.4966, 0.0006, 0.6089], ["Si", 0.6674, 0.3323, 0.6107], ["Si", 0.8288, 0.6605, 0.6093], ["Si", 0.8242, 0.1578, 0.612], ["C", 0.1688, 0.6668, 0.5961], ["C", 0.3309, 0.0015, 0.5957], ["C", 0.1676, 0.1666, 0.5983], ["C", 0.3291, 0.4987, 0.5974], ["C", 0.5036, 0.8354, 0.5963], ["C", 0.4992, 0.3322, 0.5963], ["C", 0.6651, 0.663, 0.5948], ["C", 0.833, 0.9979, 0.5963], ["C", 0.6646, 0.1657, 0.5964], ["C", 0.8345, 0.4974, 0.5963], ["C", 0.9974, 0.8308, 0.5967], ["C", 0.9946, 0.3274, 0.5976], ["Si", 0.1671, 0.6664, 0.5542], ["Si", 0.3329, 0.0008, 0.5539], ["Si", 0.1671, 0.167, 0.5551], ["Si", 0.3318, 0.4995, 0.5548], ["Si", 0.5006, 0.8336, 0.5542], ["Si", 0.4995, 0.3326, 0.5542], ["Si", 0.6664, 0.6661, 0.5535], ["Si", 0.8334, 0.0, 0.5543], ["Si", 0.6669, 0.1669, 0.5544], ["Si", 0.8336, 0.4993, 0.5543], ["Si", 0.9993, 0.833, 0.5543], ["Si", 0.9987, 0.3319, 0.5551], ["C", 0.1667, 0.5, 0.5403], ["C", 0.3333, 0.8333, 0.5403], ["C", 0.1667, 1.0, 0.5403], ["C", 0.3333, 0.3333, 0.5403], ["C", 0.5, 0.6667, 0.5403], ["C", 0.5, 0.1667, 0.5403], ["C", 0.6667, 0.5, 0.5403], ["C", 0.8333, 0.8333, 0.5403], ["C", 0.6667, 1.0, 0.5403], ["C", 0.8333, 0.3333, 0.5403], ["C", 0.0, 0.6667, 0.5403], ["C", 0.0, 0.1667, 0.5403], ["Si", 0.1667, 0.5, 0.4982], ["Si", 0.3333, 0.8333, 0.4982], ["Si", 0.1667, 1.0, 0.4982], ["Si", 0.3333, 0.3333, 0.4982], ["Si", 0.5, 0.6667, 0.4982], ["Si", 0.5, 0.1667, 0.4982], ["Si", 0.6667, 0.5, 0.4982], ["Si", 0.8333, 0.8333, 0.4982], ["Si", 0.6667, 1.0, 0.4982], ["Si", 0.8333, 0.3333, 0.4982], ["Si", 0.0, 0.6667, 0.4982], ["Si", 0.0, 0.1667, 0.4982], ["C", 0.1667, 0.6667, 0.4841], ["C", 0.3333, 0.0, 0.4841], ["C", 0.1667, 0.1667, 0.4841], ["C", 0.3333, 0.5, 0.4841], ["C", 0.5, 0.8333, 0.4841], ["C", 0.5, 0.3333, 0.4841], ["C", 0.6667, 0.6667, 0.4841], ["C", 0.8333, 0.0, 0.4841], ["C", 0.6667, 0.1667, 0.4841], ["C", 0.8333, 0.5, 0.4841], ["C", 0.0, 0.8333, 0.4841], ["C", 0.0, 0.3333, 0.4841], ["Si", 0.1667, 0.6667, 0.4421], ["Si", 0.3333, 0.0, 0.4421], ["Si", 0.1667, 0.1667, 0.4421], ["Si", 0.3333, 0.5, 0.4421], ["Si", 0.5, 0.8333, 0.4421], ["Si", 0.5, 0.3333, 0.4421], ["Si", 0.6667, 0.6667, 0.4421], ["Si", 0.8333, 0.0, 0.4421], ["Si", 0.6667, 0.1667, 0.4421], ["Si", 0.8333, 0.5, 0.4421], ["Si", 0.0, 0.8333, 0.4421], ["Si", 0.0, 0.3333, 0.4421], ["C", 1.0, 0.5, 0.4282], ["C", 0.1667, 0.8333, 0.4282], ["C", 0.0, 0.0, 0.4282], ["C", 0.1667, 0.3333, 0.4282], ["C", 0.3333, 0.6667, 0.4282], ["C", 0.3333, 0.1667, 0.4282], ["C", 0.5, 0.5, 0.4282], ["C", 0.6667, 0.8333, 0.4282], ["C", 0.5, 1.0, 0.4282], ["C", 0.6667, 0.3333, 0.4282], ["C", 0.8333, 0.6667, 0.4282], ["C", 0.8333, 0.1667, 0.4282], ["Si", 1.0, 0.5, 0.386], ["Si", 0.1667, 0.8333, 0.386], ["Si", 0.0, 0.0, 0.386], ["Si", 0.1667, 0.3333, 0.386], ["Si", 0.3333, 0.6667, 0.386], ["Si", 0.3333, 0.1667, 0.386], ["Si", 0.5, 0.5, 0.386], ["Si", 0.6667, 0.8333, 0.386], ["Si", 0.5, 1.0, 0.386], ["Si", 0.6667, 0.3333, 0.386], ["Si", 0.8333, 0.6667, 0.386], ["Si", 0.8333, 0.1667, 0.386], ["C", 0.1667, 0.6667, 0.372], ["C", 0.3333, 0.0, 0.372], ["C", 0.1667, 0.1667, 0.372], ["C", 0.3333, 0.5, 0.372], ["C", 0.5, 0.8333, 0.372], ["C", 0.5, 0.3333, 0.372], ["C", 0.6667, 0.6667, 0.372], ["C", 0.8333, 0.0, 0.372], ["C", 0.6667, 0.1667, 0.372], ["C", 0.8333, 0.5, 0.372], ["C", 0.0, 0.8333, 0.372], ["C", 0.0, 0.3333, 0.372], ["H", 0.1667, 0.6667, 0.3481], ["H", 0.3333, 0.0, 0.3481], ["H", 0.1667, 0.1667, 0.3481], ["H", 0.3333, 0.5, 0.3481], ["H", 0.5, 0.8333, 0.3481], ["H", 0.5, 0.3333, 0.3481], ["H", 0.6667, 0.6667, 0.3481], ["H", 0.8333, 0.0, 0.3481], ["H", 0.6667, 0.1667, 0.3481], ["H", 0.8333, 0.5, 0.3481], ["H", 0.0, 0.8333, 0.3481], ["H", 0.0, 0.3333, 0.3481], ["Si", 0.9997, 0.5065, 0.0019], ["Si", 0.1697, 0.84, 0.0008], ["Si", 0.0042, 0.014, 0.9974], ["Si", 0.1708, 0.3453, 0.0019], ["Si", 0.3349, 0.6701, 0.0015], ["Si", 0.3329, 0.1752, 0.9999], ["Si", 0.5023, 0.504, 0.0001], ["Si", 0.6668, 0.8374, 0.9987], ["Si", 0.4975, 0.0073, 0.9968], ["Si", 0.6687, 0.3392, 0.9996], ["Si", 0.8343, 0.6738, 0.0005], ["Si", 0.8374, 0.1717, 0.9979], ["C", 0.1687, 0.6721, 0.0147], ["C", 0.3348, 0.0066, 0.0131], ["C", 0.1678, 0.1755, 0.0142], ["C", 0.3371, 0.5065, 0.0154], ["C", 0.4997, 0.8411, 0.0125], ["C", 0.5017, 0.3376, 0.014], ["C", 0.6678, 0.6718, 0.0141], ["C", 0.834, 0.0039, 0.0127], ["C", 0.6671, 0.1688, 0.0118], ["C", 0.8336, 0.5052, 0.0145], ["C", 0.0037, 0.8434, 0.0129], ["C", 0.9999, 0.3391, 0.0144], ["Si", 0.1671, 0.6675, 0.0566], ["Si", 0.3341, 0.0011, 0.0557], ["Si", 0.1665, 0.1678, 0.056], ["Si", 0.3342, 0.5009, 0.0567], ["Si", 0.5003, 0.8356, 0.0554], ["Si", 0.5003, 0.3342, 0.0559], ["Si", 0.6669, 0.6677, 0.0559], ["Si", 0.8336, 0.0004, 0.0551], ["Si", 0.6664, 0.1661, 0.055], ["Si", 0.833, 0.5005, 0.0563], ["Si", 0.0006, 0.8359, 0.0555], ["Si", 0.9994, 0.3337, 0.0562], ["C", 0.1667, 0.5, 0.07], ["C", 0.3333, 0.8333, 0.07], ["C", 0.1667, 1.0, 0.07], ["C", 0.3333, 0.3333, 0.07], ["C", 0.5, 0.6667, 0.07], ["C", 0.5, 0.1667, 0.07], ["C", 0.6667, 0.5, 0.07], ["C", 0.8333, 0.8333, 0.07], ["C", 0.6667, 1.0, 0.07], ["C", 0.8333, 0.3333, 0.07], ["C", 0.0, 0.6667, 0.07], ["C", 0.0, 0.1667, 0.07], ["Si", 0.1667, 0.5, 0.1122], ["Si", 0.3333, 0.8333, 0.1122], ["Si", 0.1667, 1.0, 0.1122], ["Si", 0.3333, 0.3333, 0.1122], ["Si", 0.5, 0.6667, 0.1122], ["Si", 0.5, 0.1667, 0.1122], ["Si", 0.6667, 0.5, 0.1122], ["Si", 0.8333, 0.8333, 0.1122], ["Si", 0.6667, 1.0, 0.1122], ["Si", 0.8333, 0.3333, 0.1122], ["Si", 0.0, 0.6667, 0.1122], ["Si", 0.0, 0.1667, 0.1122], ["C", 0.1667, 0.6667, 0.1262], ["C", 0.3333, 0.0, 0.1262], ["C", 0.1667, 0.1667, 0.1262], ["C", 0.3333, 0.5, 0.1262], ["C", 0.5, 0.8333, 0.1262], ["C", 0.5, 0.3333, 0.1262], ["C", 0.6667, 0.6667, 0.1262], ["C", 0.8333, 0.0, 0.1262], ["C", 0.6667, 0.1667, 0.1262], ["C", 0.8333, 0.5, 0.1262], ["C", 0.0, 0.8333, 0.1262], ["C", 0.0, 0.3333, 0.1262], ["Si", 0.1667, 0.6667, 0.1682], ["Si", 0.3333, 0.0, 0.1682], ["Si", 0.1667, 0.1667, 0.1682], ["Si", 0.3333, 0.5, 0.1682], ["Si", 0.5, 0.8333, 0.1682], ["Si", 0.5, 0.3333, 0.1682], ["Si", 0.6667, 0.6667, 0.1682], ["Si", 0.8333, 0.0, 0.1682], ["Si", 0.6667, 0.1667, 0.1682], ["Si", 0.8333, 0.5, 0.1682], ["Si", 0.0, 0.8333, 0.1682], ["Si", 0.0, 0.3333, 0.1682], ["C", 1.0, 0.5, 0.1821], ["C", 0.1667, 0.8333, 0.1821], ["C", 0.0, 0.0, 0.1821], ["C", 0.1667, 0.3333, 0.1821], ["C", 0.3333, 0.6667, 0.1821], ["C", 0.3333, 0.1667, 0.1821], ["C", 0.5, 0.5, 0.1821], ["C", 0.6667, 0.8333, 0.1821], ["C", 0.5, 1.0, 0.1821], ["C", 0.6667, 0.3333, 0.1821], ["C", 0.8333, 0.6667, 0.1821], ["C", 0.8333, 0.1667, 0.1821], ["Si", 1.0, 0.5, 0.2243], ["Si", 0.1667, 0.8333, 0.2243], ["Si", 0.0, 0.0, 0.2243], ["Si", 0.1667, 0.3333, 0.2243], ["Si", 0.3333, 0.6667, 0.2243], ["Si", 0.3333, 0.1667, 0.2243], ["Si", 0.5, 0.5, 0.2243], ["Si", 0.6667, 0.8333, 0.2243], ["Si", 0.5, 1.0, 0.2243], ["Si", 0.6667, 0.3333, 0.2243], ["Si", 0.8333, 0.6667, 0.2243], ["Si", 0.8333, 0.1667, 0.2243], ["C", 0.1667, 0.6667, 0.2383], ["C", 0.3333, 0.0, 0.2383], ["C", 0.1667, 0.1667, 0.2383], ["C", 0.3333, 0.5, 0.2383], ["C", 0.5, 0.8333, 0.2383], ["C", 0.5, 0.3333, 0.2383], ["C", 0.6667, 0.6667, 0.2383], ["C", 0.8333, 0.0, 0.2383], ["C", 0.6667, 0.1667, 0.2383], ["C", 0.8333, 0.5, 0.2383], ["C", 0.0, 0.8333, 0.2383], ["C", 0.0, 0.3333, 0.2383], ["H", 0.1667, 0.6667, 0.2622], ["H", 0.3333, 0.0, 0.2622], ["H", 0.1667, 0.1667, 0.2622], ["H", 0.3333, 0.5, 0.2622], ["H", 0.5, 0.8333, 0.2622], ["H", 0.5, 0.3333, 0.2622], ["H", 0.6667, 0.6667, 0.2622], ["H", 0.8333, 0.0, 0.2622], ["H", 0.6667, 0.1667, 0.2622], ["H", 0.8333, 0.5, 0.2622], ["H", 0.0, 0.8333, 0.2622], ["H", 0.0, 0.3333, 0.2622], ["Al", 0.8392, 0.1697, 0.8406], ["O", 0.683, 0.6426, 0.7456], ["O", 0.325, 0.3984, 0.7084], ["Al", 0.2635, 0.3345, 0.8257], ["Al", 0.0973, 0.6489, 0.886], ["Al", 0.7954, 0.898, 0.8687], ["Sm", 0.8706, 0.6225, 0.8411], ["O", 0.6061, 0.4827, 0.6942], ["O", 0.8502, 0.7779, 0.6924], ["O", 0.877, 0.7711, 0.7987], ["Sm", 0.9788, 0.0453, 0.7967], ["O", 0.1901, 0.4438, 0.813], ["O", 0.9752, 0.7032, 0.9106], ["O", 0.6311, 0.4527, 0.8462], ["Sm", 0.245, 0.5138, 0.6798], ["O", 0.1698, 0.8261, 0.9633], ["O", 0.1943, 0.677, 0.92], ["Sm", 0.5719, 0.9212, 0.8162], ["O", 0.7955, 0.1274, 0.6479], ["O", 0.4267, 0.9139, 0.8995], ["Al", 0.0255, 0.51, 0.7321], ["Al", 0.8518, 0.7108, 0.7284], ["O", 0.9941, 0.0031, 0.6472], ["Al", 0.0568, 0.3821, 0.7828], ["O", 0.9734, 0.9742, 0.8831], ["O", 0.1625, 0.5464, 0.7599], ["Al", 0.0551, 0.8766, 0.8952], ["Al", 0.5031, 0.6608, 0.9477], ["O", 0.2173, 0.975, 0.9146], ["O", 0.9376, 0.4907, 0.8737], ["Al", 0.214, 0.8045, 0.8339], ["O", 0.4406, 0.8023, 0.7442], ["O", 0.6137, 0.0756, 0.7723], ["Al", 0.0279, 0.2124, 0.9447], ["O", 0.3542, 0.6885, 0.6472], ["Al", 0.5239, 0.357, 0.6641], ["O", 0.6929, 0.9447, 0.8894], ["O", 0.3294, 0.1784, 0.9643], ["O", 0.5376, 0.6827, 0.6948], ["O", 0.717, 0.0175, 0.7134], ["O", 0.106, 0.2543, 0.7678], ["Sm", 0.3796, 0.1014, 0.7841], ["Al", 0.31, 0.8801, 0.9322], ["O", 0.1746, 0.8427, 0.6455], ["O", 0.8125, 0.9911, 0.8336], ["O", 0.0211, 0.0519, 0.9616], ["O", 0.2939, 0.1725, 0.7452], ["Al", 0.0601, 0.8245, 0.7814], ["O", 0.3777, 0.4755, 0.8502], ["O", 0.1679, 0.3666, 0.965], ["O", 0.1505, 0.9988, 0.7978], ["O", 0.9259, 0.6, 0.7234], ["O", 0.8496, 0.6754, 0.9647], ["Al", 0.5887, 0.208, 0.9373], ["Al", 0.1609, 0.5211, 0.9443], ["O", 0.9035, 0.3744, 0.7597], ["Al", 0.3232, 0.6035, 0.8356], ["O", 0.5908, 0.5944, 0.8073], ["O", 0.672, 0.3381, 0.9637], ["O", 0.0179, 0.5123, 0.6467], ["Al", 0.2644, 0.323, 0.7446], ["Al", 0.3043, 0.8304, 0.7254], ["Sm", 0.9283, 0.1832, 0.6876], ["O", 0.4035, 0.5109, 0.7565], ["O", 0.7072, 0.2329, 0.9063], ["Al", 0.0032, 0.9483, 0.6821], ["O", 0.5094, 0.4998, 0.6454], ["Al", 0.0676, 0.167, 0.8782], ["O", 0.4743, 0.9969, 0.6449], ["Al", 0.5637, 0.4129, 0.8097], ["Al", 0.6682, 0.6595, 0.6689], ["O", 0.4659, 0.6567, 0.9108], ["Al", 0.9961, 0.6785, 0.9483], ["Al", 0.3217, 0.9875, 0.6671], ["O", 0.1579, 0.2093, 0.9128], ["O", 0.8947, 0.2451, 0.8047], ["Sm", 0.5653, 0.8956, 0.6754], ["O", 0.6739, 0.8086, 0.6457], ["O", 0.0924, 0.8013, 0.8627], ["O", 0.9399, 0.2279, 0.873], ["O", 0.08, 0.7084, 0.8069], ["O", 0.4781, 0.0177, 0.9579], ["O", 0.3329, 0.6548, 0.964], ["O", 0.1572, 0.9348, 0.6937], ["Al", 0.8916, 0.3346, 0.8966], ["O", 0.6647, 0.1383, 0.8398], ["O", 0.3844, 0.7148, 0.8023], ["Al", 0.5137, 0.8106, 0.8908], ["O", 0.0158, 0.5319, 0.9646], ["O", 0.3784, 0.2909, 0.8058], ["O", 0.4089, 0.9566, 0.6982], ["O", 0.6569, 0.3337, 0.6469], ["O", 0.3795, 0.9656, 0.8275], ["O", 0.6435, 0.8193, 0.963], ["Al", 0.3489, 0.6378, 0.7669], ["Al", 0.5124, 0.5428, 0.7204], ["O", 0.1205, 0.1797, 0.8407], ["O", 0.2272, 0.6703, 0.856], ["O", 0.2317, 0.8981, 0.7528], ["O", 0.1472, 0.328, 0.6492], ["O", 0.5105, 0.7427, 0.8519], ["O", 0.8147, 0.6503, 0.6457], ["O", 0.0424, 0.0809, 0.7092], ["O", 0.0349, 0.3727, 0.921], ["O", 0.6364, 0.3258, 0.7895], ["O", 0.4954, 0.5104, 0.9642], ["Al", 0.1513, 0.0095, 0.73], ["O", 0.8618, 0.1825, 0.9621], ["Al", 0.2845, 0.1586, 0.9275], ["Al", 0.7087, 0.721, 0.7814], ["Al", 0.6293, 0.9499, 0.7474], ["O", 0.361, 0.1733, 0.6506], ["O", 0.7515, 0.7199, 0.8618], ["Sm", 0.516, 0.1196, 0.8746], ["Sm", 0.0023, 0.6597, 0.6753], ["Al", 0.7529, 0.2586, 0.7813], ["O", 0.1849, 0.6687, 0.7067], ["Al", 0.571, 0.5965, 0.8498], ["O", 0.0255, 0.3939, 0.7041], ["O", 0.4588, 0.2138, 0.9123], ["O", 0.9845, 0.8681, 0.7483], ["O", 0.7037, 0.8849, 0.776]]}, "structure_after_r2scan": {"lattice_angstrom": [[9.228, 5.328, 0.0], [-9.228, 5.328, 0.0], [0.0, 0.0, 44.901]], "sites_fractional": [["Si", 0.0017, 0.4955, 0.6099], ["Si", 0.1655, 0.8301, 0.6087], ["Si", 0.9972, 0.9966, 0.6109], ["Si", 0.1592, 0.3274, 0.6125], ["Si", 0.3371, 0.6706, 0.6108], ["Si", 0.335, 0.1654, 0.6114], ["Si", 0.4973, 0.4971, 0.6085], ["Si", 0.6695, 0.8258, 0.6092], ["Si", 0.4953, 0.999, 0.6088], ["Si", 0.6669, 0.3306, 0.6106], ["Si", 0.8285, 0.6587, 0.6092], ["Si", 0.8218, 0.1544, 0.6115], ["C", 0.168, 0.665, 0.596], ["C", 0.3296, 0.9991, 0.5956], ["C", 0.1668, 0.1643, 0.5983], ["C", 0.3288, 0.4971, 0.5976], ["C", 0.5041, 0.8345, 0.5964], ["C", 0.4983, 0.3302, 0.5964], ["C", 0.6641, 0.6602, 0.5947], ["C", 0.8326, 0.9956, 0.5962], ["C", 0.6633, 0.164, 0.5962], ["C", 0.834, 0.4957, 0.5962], ["C", 0.9968, 0.8294, 0.5968], ["C", 0.9935, 0.3243, 0.5972], ["Si", 0.167, 0.6663, 0.5542], ["Si", 0.3326, 0.0005, 0.5539], ["Si", 0.167, 0.1665, 0.5551], ["Si", 0.3317, 0.4992, 0.5548], ["Si", 0.501, 0.8337, 0.5543], ["Si", 0.4993, 0.3322, 0.5542], ["Si", 0.6662, 0.6655, 0.5535], ["Si", 0.8333, 0.9995, 0.5543], ["Si", 0.6666, 0.1666, 0.5543], ["Si", 0.8334, 0.4989, 0.5543], ["Si", 0.9992, 0.8327, 0.5544], ["Si", 0.9984, 0.3311, 0.5549], ["C", 0.1667, 0.5, 0.5403], ["C", 0.3333, 0.8333, 0.5403], ["C", 0.1667, 1.0, 0.5403], ["C", 0.3333, 0.3333, 0.5403], ["C", 0.5, 0.6667, 0.5403], ["C", 0.5, 0.1667, 0.5403], ["C", 0.6667, 0.5, 0.5403], ["C", 0.8333, 0.8333, 0.5403], ["C", 0.6667, 1.0, 0.5403], ["C", 0.8333, 0.3333, 0.5403], ["C", 0.0, 0.6667, 0.5403], ["C", 0.0, 0.1667, 0.5403], ["Si", 0.1667, 0.5, 0.4982], ["Si", 0.3333, 0.8333, 0.4982], ["Si", 0.1667, 1.0, 0.4982], ["Si", 0.3333, 0.3333, 0.4982], ["Si", 0.5, 0.6667, 0.4982], ["Si", 0.5, 0.1667, 0.4982], ["Si", 0.6667, 0.5, 0.4982], ["Si", 0.8333, 0.8333, 0.4982], ["Si", 0.6667, 1.0, 0.4982], ["Si", 0.8333, 0.3333, 0.4982], ["Si", 0.0, 0.6667, 0.4982], ["Si", 0.0, 0.1667, 0.4982], ["C", 0.1667, 0.6667, 0.4841], ["C", 0.3333, 0.0, 0.4841], ["C", 0.1667, 0.1667, 0.4841], ["C", 0.3333, 0.5, 0.4841], ["C", 0.5, 0.8333, 0.4841], ["C", 0.5, 0.3333, 0.4841], ["C", 0.6667, 0.6667, 0.4841], ["C", 0.8333, 0.0, 0.4841], ["C", 0.6667, 0.1667, 0.4841], ["C", 0.8333, 0.5, 0.4841], ["C", 0.0, 0.8333, 0.4841], ["C", 0.0, 0.3333, 0.4841], ["Si", 0.1667, 0.6667, 0.4421], ["Si", 0.3333, 0.0, 0.4421], ["Si", 0.1667, 0.1667, 0.4421], ["Si", 0.3333, 0.5, 0.4421], ["Si", 0.5, 0.8333, 0.4421], ["Si", 0.5, 0.3333, 0.4421], ["Si", 0.6667, 0.6667, 0.4421], ["Si", 0.8333, 0.0, 0.4421], ["Si", 0.6667, 0.1667, 0.4421], ["Si", 0.8333, 0.5, 0.4421], ["Si", 0.0, 0.8333, 0.4421], ["Si", 0.0, 0.3333, 0.4421], ["C", 1.0, 0.5, 0.4282], ["C", 0.1667, 0.8333, 0.4282], ["C", 0.0, 0.0, 0.4282], ["C", 0.1667, 0.3333, 0.4282], ["C", 0.3333, 0.6667, 0.4282], ["C", 0.3333, 0.1667, 0.4282], ["C", 0.5, 0.5, 0.4282], ["C", 0.6667, 0.8333, 0.4282], ["C", 0.5, 1.0, 0.4282], ["C", 0.6667, 0.3333, 0.4282], ["C", 0.8333, 0.6667, 0.4282], ["C", 0.8333, 0.1667, 0.4282], ["Si", 1.0, 0.5, 0.386], ["Si", 0.1667, 0.8333, 0.386], ["Si", 0.0, 0.0, 0.386], ["Si", 0.1667, 0.3333, 0.386], ["Si", 0.3333, 0.6667, 0.386], ["Si", 0.3333, 0.1667, 0.386], ["Si", 0.5, 0.5, 0.386], ["Si", 0.6667, 0.8333, 0.386], ["Si", 0.5, 1.0, 0.386], ["Si", 0.6667, 0.3333, 0.386], ["Si", 0.8333, 0.6667, 0.386], ["Si", 0.8333, 0.1667, 0.386], ["C", 0.1667, 0.6667, 0.372], ["C", 0.3333, 0.0, 0.372], ["C", 0.1667, 0.1667, 0.372], ["C", 0.3333, 0.5, 0.372], ["C", 0.5, 0.8333, 0.372], ["C", 0.5, 0.3333, 0.372], ["C", 0.6667, 0.6667, 0.372], ["C", 0.8333, 0.0, 0.372], ["C", 0.6667, 0.1667, 0.372], ["C", 0.8333, 0.5, 0.372], ["C", 0.0, 0.8333, 0.372], ["C", 0.0, 0.3333, 0.372], ["H", 0.1667, 0.6667, 0.3481], ["H", 0.3333, 0.0, 0.3481], ["H", 0.1667, 0.1667, 0.3481], ["H", 0.3333, 0.5, 0.3481], ["H", 0.5, 0.8333, 0.3481], ["H", 0.5, 0.3333, 0.3481], ["H", 0.6667, 0.6667, 0.3481], ["H", 0.8333, 0.0, 0.3481], ["H", 0.6667, 0.1667, 0.3481], ["H", 0.8333, 0.5, 0.3481], ["H", 0.0, 0.8333, 0.3481], ["H", 0.0, 0.3333, 0.3481], ["Si", 0.9996, 0.5031, 0.0022], ["Si", 0.1696, 0.8368, 0.0008], ["Si", 0.0035, 0.0103, 0.9979], ["Si", 0.171, 0.3421, 0.0024], ["Si", 0.3349, 0.6671, 0.0017], ["Si", 0.3322, 0.1714, 0.0004], ["Si", 0.5023, 0.5008, 0.0005], ["Si", 0.6667, 0.8345, 0.999], ["Si", 0.4977, 0.0043, 0.9973], ["Si", 0.6682, 0.336, 0.9997], ["Si", 0.8342, 0.6708, 0.0005], ["Si", 0.837, 0.1688, 0.9983], ["C", 0.1687, 0.6695, 0.0147], ["C", 0.3344, 0.0034, 0.0133], ["C", 0.1677, 0.1727, 0.0145], ["C", 0.3372, 0.5041, 0.0155], ["C", 0.4997, 0.8385, 0.0127], ["C", 0.5015, 0.3347, 0.0141], ["C", 0.6682, 0.6694, 0.0142], ["C", 0.8334, 0.0011, 0.0129], ["C", 0.6673, 0.1666, 0.0121], ["C", 0.8334, 0.5025, 0.0144], ["C", 0.0037, 0.8406, 0.0129], ["C", 0.0, 0.3366, 0.0145], ["Si", 0.1672, 0.6671, 0.0566], ["Si", 0.3338, 0.0004, 0.0558], ["Si", 0.1665, 0.1674, 0.0561], ["Si", 0.3341, 0.5004, 0.0568], ["Si", 0.5001, 0.835, 0.0555], ["Si", 0.5003, 0.3337, 0.0559], ["Si", 0.6672, 0.6672, 0.0559], ["Si", 0.8333, 0.9997, 0.0553], ["Si", 0.6664, 0.1655, 0.0551], ["Si", 0.8328, 0.4999, 0.0562], ["Si", 0.0006, 0.8354, 0.0555], ["Si", 0.9993, 0.3333, 0.0563], ["C", 0.1667, 0.5, 0.07], ["C", 0.3333, 0.8333, 0.07], ["C", 0.1667, 1.0, 0.07], ["C", 0.3333, 0.3333, 0.07], ["C", 0.5, 0.6667, 0.07], ["C", 0.5, 0.1667, 0.07], ["C", 0.6667, 0.5, 0.07], ["C", 0.8333, 0.8333, 0.07], ["C", 0.6667, 1.0, 0.07], ["C", 0.8333, 0.3333, 0.07], ["C", 0.0, 0.6667, 0.07], ["C", 0.0, 0.1667, 0.07], ["Si", 0.1667, 0.5, 0.1122], ["Si", 0.3333, 0.8333, 0.1122], ["Si", 0.1667, 1.0, 0.1122], ["Si", 0.3333, 0.3333, 0.1122], ["Si", 0.5, 0.6667, 0.1122], ["Si", 0.5, 0.1667, 0.1122], ["Si", 0.6667, 0.5, 0.1122], ["Si", 0.8333, 0.8333, 0.1122], ["Si", 0.6667, 1.0, 0.1122], ["Si", 0.8333, 0.3333, 0.1122], ["Si", 0.0, 0.6667, 0.1122], ["Si", 0.0, 0.1667, 0.1122], ["C", 0.1667, 0.6667, 0.1262], ["C", 0.3333, 0.0, 0.1262], ["C", 0.1667, 0.1667, 0.1262], ["C", 0.3333, 0.5, 0.1262], ["C", 0.5, 0.8333, 0.1262], ["C", 0.5, 0.3333, 0.1262], ["C", 0.6667, 0.6667, 0.1262], ["C", 0.8333, 0.0, 0.1262], ["C", 0.6667, 0.1667, 0.1262], ["C", 0.8333, 0.5, 0.1262], ["C", 0.0, 0.8333, 0.1262], ["C", 0.0, 0.3333, 0.1262], ["Si", 0.1667, 0.6667, 0.1682], ["Si", 0.3333, 0.0, 0.1682], ["Si", 0.1667, 0.1667, 0.1682], ["Si", 0.3333, 0.5, 0.1682], ["Si", 0.5, 0.8333, 0.1682], ["Si", 0.5, 0.3333, 0.1682], ["Si", 0.6667, 0.6667, 0.1682], ["Si", 0.8333, 0.0, 0.1682], ["Si", 0.6667, 0.1667, 0.1682], ["Si", 0.8333, 0.5, 0.1682], ["Si", 0.0, 0.8333, 0.1682], ["Si", 0.0, 0.3333, 0.1682], ["C", 1.0, 0.5, 0.1821], ["C", 0.1667, 0.8333, 0.1821], ["C", 0.0, 0.0, 0.1821], ["C", 0.1667, 0.3333, 0.1821], ["C", 0.3333, 0.6667, 0.1821], ["C", 0.3333, 0.1667, 0.1821], ["C", 0.5, 0.5, 0.1821], ["C", 0.6667, 0.8333, 0.1821], ["C", 0.5, 1.0, 0.1821], ["C", 0.6667, 0.3333, 0.1821], ["C", 0.8333, 0.6667, 0.1821], ["C", 0.8333, 0.1667, 0.1821], ["Si", 1.0, 0.5, 0.2243], ["Si", 0.1667, 0.8333, 0.2243], ["Si", 0.0, 0.0, 0.2243], ["Si", 0.1667, 0.3333, 0.2243], ["Si", 0.3333, 0.6667, 0.2243], ["Si", 0.3333, 0.1667, 0.2243], ["Si", 0.5, 0.5, 0.2243], ["Si", 0.6667, 0.8333, 0.2243], ["Si", 0.5, 1.0, 0.2243], ["Si", 0.6667, 0.3333, 0.2243], ["Si", 0.8333, 0.6667, 0.2243], ["Si", 0.8333, 0.1667, 0.2243], ["C", 0.1667, 0.6667, 0.2383], ["C", 0.3333, 0.0, 0.2383], ["C", 0.1667, 0.1667, 0.2383], ["C", 0.3333, 0.5, 0.2383], ["C", 0.5, 0.8333, 0.2383], ["C", 0.5, 0.3333, 0.2383], ["C", 0.6667, 0.6667, 0.2383], ["C", 0.8333, 0.0, 0.2383], ["C", 0.6667, 0.1667, 0.2383], ["C", 0.8333, 0.5, 0.2383], ["C", 0.0, 0.8333, 0.2383], ["C", 0.0, 0.3333, 0.2383], ["H", 0.1667, 0.6667, 0.2622], ["H", 0.3333, 0.0, 0.2622], ["H", 0.1667, 0.1667, 0.2622], ["H", 0.3333, 0.5, 0.2622], ["H", 0.5, 0.8333, 0.2622], ["H", 0.5, 0.3333, 0.2622], ["H", 0.6667, 0.6667, 0.2622], ["H", 0.8333, 0.0, 0.2622], ["H", 0.6667, 0.1667, 0.2622], ["H", 0.8333, 0.5, 0.2622], ["H", 0.0, 0.8333, 0.2622], ["H", 0.0, 0.3333, 0.2622], ["Al", 0.8449, 0.1594, 0.8408], ["O", 0.685, 0.6327, 0.7456], ["O", 0.3342, 0.3863, 0.7083], ["Al", 0.2617, 0.3207, 0.8266], ["Al", 0.0966, 0.6367, 0.8861], ["Al", 0.7975, 0.8858, 0.869], ["Sm", 0.8644, 0.5999, 0.84], ["O", 0.6129, 0.4778, 0.6938], ["O", 0.8511, 0.7736, 0.6932], ["O", 0.8763, 0.752, 0.7972], ["Sm", 0.9786, 0.0299, 0.7945], ["O", 0.187, 0.428, 0.8139], ["O", 0.9774, 0.6939, 0.9107], ["O", 0.6158, 0.4305, 0.849], ["Sm", 0.2569, 0.5138, 0.6799], ["O", 0.1697, 0.8196, 0.9631], ["O", 0.1961, 0.6675, 0.9197], ["Sm", 0.575, 0.9086, 0.8175], ["O", 0.7878, 0.1191, 0.6473], ["O", 0.4276, 0.9041, 0.9001], ["Al", 0.0301, 0.5086, 0.7338], ["Al", 0.8568, 0.7127, 0.7295], ["O", 0.9924, 0.0005, 0.6474], ["Al", 0.0614, 0.3733, 0.7828], ["O", 0.9732, 0.9628, 0.8842], ["O", 0.1691, 0.5367, 0.7599], ["Al", 0.0569, 0.8657, 0.895], ["Al", 0.5042, 0.6559, 0.9483], ["O", 0.2202, 0.9677, 0.9141], ["O", 0.9375, 0.4765, 0.8743], ["Al", 0.2112, 0.7913, 0.8337], ["O", 0.4449, 0.7999, 0.7449], ["O", 0.6208, 0.0724, 0.7725], ["Al", 0.0275, 0.2059, 0.9456], ["O", 0.3569, 0.6909, 0.6468], ["Al", 0.5224, 0.352, 0.664], ["O", 0.6911, 0.9351, 0.8877], ["O", 0.3255, 0.169, 0.9649], ["O", 0.5394, 0.6745, 0.695], ["O", 0.7243, 0.0152, 0.7147], ["O", 0.1109, 0.249, 0.7666], ["Sm", 0.3861, 0.089, 0.7843], ["Al", 0.311, 0.8708, 0.9325], ["O", 0.1727, 0.8384, 0.6455], ["O", 0.8188, 0.9806, 0.8341], ["O", 0.0191, 0.0462, 0.9622], ["O", 0.296, 0.1635, 0.7455], ["Al", 0.0624, 0.8097, 0.7808], ["O", 0.3728, 0.4606, 0.8512], ["O", 0.1679, 0.3615, 0.9655], ["O", 0.1525, 0.9788, 0.7995], ["O", 0.9364, 0.6058, 0.7275], ["O", 0.8504, 0.6719, 0.9647], ["Al", 0.5896, 0.1995, 0.938], ["Al", 0.1608, 0.5138, 0.9446], ["O", 0.9095, 0.3709, 0.761], ["Al", 0.3199, 0.5887, 0.836], ["O", 0.5943, 0.5823, 0.8091], ["O", 0.6715, 0.3324, 0.9639], ["O", 0.0168, 0.5009, 0.6458], ["Al", 0.2706, 0.3158, 0.7445], ["Al", 0.3097, 0.8282, 0.7256], ["Sm", 0.9372, 0.1855, 0.6863], ["O", 0.4089, 0.5045, 0.7561], ["O", 0.7072, 0.2231, 0.9071], ["Al", 0.0048, 0.942, 0.6817], ["O", 0.5072, 0.4955, 0.6457], ["Al", 0.0689, 0.156, 0.8792], ["O", 0.4712, 0.9966, 0.6448], ["Al", 0.5609, 0.4004, 0.8115], ["Al", 0.6701, 0.6549, 0.6687], ["O", 0.4722, 0.6485, 0.9111], ["Al", 0.9951, 0.6715, 0.9486], ["Al", 0.3196, 0.9828, 0.6672], ["O", 0.1591, 0.201, 0.9136], ["O", 0.8999, 0.2343, 0.8048], ["Sm", 0.574, 0.9014, 0.6751], ["O", 0.6761, 0.8026, 0.6454], ["O", 0.0904, 0.7886, 0.8624], ["O", 0.9409, 0.2156, 0.8737], ["O", 0.0821, 0.6931, 0.806], ["O", 0.4794, 0.0121, 0.9584], ["O", 0.3335, 0.6507, 0.9641], ["O", 0.157, 0.9271, 0.6938], ["Al", 0.8909, 0.3215, 0.8974], ["O", 0.6735, 0.1368, 0.8398], ["O", 0.3827, 0.6974, 0.8027], ["Al", 0.5134, 0.8008, 0.8913], ["O", 0.0162, 0.5264, 0.9647], ["O", 0.3776, 0.2796, 0.8061], ["O", 0.4098, 0.9593, 0.6989], ["O", 0.6564, 0.3311, 0.6467], ["O", 0.3795, 0.9513, 0.8285], ["O", 0.6439, 0.8151, 0.9633], ["Al", 0.3547, 0.6314, 0.7666], ["Al", 0.5192, 0.5349, 0.7203], ["O", 0.1249, 0.1657, 0.8422], ["O", 0.2232, 0.6562, 0.8559], ["O", 0.2285, 0.8865, 0.7526], ["O", 0.1461, 0.3218, 0.649], ["O", 0.505, 0.7249, 0.8531], ["O", 0.814, 0.6468, 0.6456], ["O", 0.0478, 0.0759, 0.7089], ["O", 0.0357, 0.3639, 0.9215], ["O", 0.6509, 0.3277, 0.7925], ["O", 0.4959, 0.5059, 0.9647], ["Al", 0.1532, 0.0045, 0.7297], ["O", 0.8611, 0.1779, 0.9625], ["Al", 0.2843, 0.1501, 0.9282], ["Al", 0.7055, 0.7046, 0.7818], ["Al", 0.6347, 0.9447, 0.7481], ["O", 0.359, 0.1701, 0.6506], ["O", 0.7493, 0.7062, 0.8624], ["Sm", 0.5118, 0.1169, 0.8739], ["Sm", 0.9986, 0.645, 0.6762], ["Al", 0.7595, 0.2531, 0.7826], ["O", 0.1929, 0.6668, 0.7077], ["Al", 0.5657, 0.5803, 0.8525], ["O", 0.022, 0.4, 0.7036], ["O", 0.4607, 0.2106, 0.9139], ["O", 0.988, 0.8718, 0.7493], ["O", 0.7031, 0.8704, 0.7762]]}, "definitions": "The barrier for holes is the channel's valence edge less the insulator's, and that for electrons is the insulator's conduction edge less the channel's. By our own rule, the glass's valence edge passes over one filled level for every 20 anions, which in oxides usually puts it 0.2 to 0.7 eV under the highest, and with nitrogen can put it further. Its conduction edge passes over up to as many empty levels that are spread over fewer than ten atoms.", "run_times": ["r²SCAN and HSE06 on the channel's crystal in our DFT code (8 atoms): 8 s on 16 vCPUs (Intel Xeon).", "melt, quench and vibrations of the glass with PET-MAD, 6 runs (115 atoms): 1,378 to 2,561 s each on 4 vCPUs (AMD EPYC).", "r²SCAN relaxation of the glass in our DFT code, 6 runs (115 atoms): 91 to 213 s each on 16 vCPUs (AMD EPYC, Intel Xeon).", "levels of the glass in our DFT code, once with HSE06 and twice with dielectric-dependent PBE0, 6 runs (115 atoms): 148 to 347 s each on 16 vCPUs (AMD EPYC, Intel Xeon).", "melt and quench of the insulator on the channel with PET-MAD, 10 runs (290 atoms): 529 to 1,495 s each on 16 vCPUs (AMD EPYC, Intel Xeon).", "r²SCAN relaxation of the stack in our DFT code, 10 runs (386 atoms): 174 to 609 s each on 16 vCPUs (Intel Xeon)."]}